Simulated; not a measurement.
{"formula": "Ca3Pd2Au", "space_group": "Cmmm", "property": "plasma frequency and Fermi velocity", "method": {"name": "r²SCAN", "program": "The DFT code and BoltzTraP2 26.3.1", "known_error": "In our tests on 28 metals, its plasma frequencies missed the measured ones by 13% in the median and were mostly too high, most of all in the magnets Fe and FeSn, at 1.7 and 2.6 times the measured."}, "notes": ["BoltzTraP2 interpolated the bands from 288 irreducible k-points. The sums over the Fermi surface are at 300 K, without spin–orbit coupling. The plasma frequency is Drude's, unscreened. All electrons are taken to have one mean free path λ, which isn't calculated. Correlations that make electrons heavier are left out."], "values": {"plasma_frequency_eV": 5.0, "rms_fermi_velocity_1e5_m_per_s": 8.93, "resistivity_times_mean_free_path_1e-16_ohm_m2": 18.6, "lowest_plasma_frequency_eV": 4.87, "highest_plasma_frequency_eV": 5.21, "resistivity_times_mean_free_path_along_best_axis_1e-16_ohm_m2": 16.4, "resistivity_times_mean_free_path_along_worst_axis_1e-16_ohm_m2": 20.1}, "structure": {"cell": {"a": 5.014, "b": 14.973, "c": 3.55}, "sites": [["Ca", "2a", 0, 0, 0], ["Ca", "4i", 0, 0.3299, 0], ["Pd", "4j", 0, 0.1666, 0.5], ["Au", "2c", 0.5, 0, 0.5]], "relaxed_in": "r²SCAN", "starting_structure": "a calculated one from the Alexandria database"}, "ground_state": {"method": "r²SCAN", "program": "dft", "energy_above_hull_meV_per_atom": 23, "magnetic_order": "none"}, "notes_on_the_results": {"notes": ["The plasma frequency is 5.21 eV along c, 4.91 along b and 4.87 along a, with a root mean square of 5.00. On their own k-mesh, these sums have 0.27 states per eV and atom at the Fermi level.", "The resistivity times λ is 16.4 × 10⁻¹⁶ Ω m² along c, 19.9 along b and 20.1 along a, with a harmonic mean of 18.6."]}, "run_times": {"this_property": ["r²SCAN single point with band energies (6 atoms, 336 k-points, bands at 112 k-points): 11 s on 4 vCPUs (AMD EPYC).", "r²SCAN single point with band energies, 2 runs (6 atoms, 336 k-points): 9 s (bands at 288 k-points) and 9 s (bands at 320 k-points) on 16 vCPUs (AMD EPYC).", "BoltzTraP2, band interpolation and Boltzmann transport, 2 runs (6 atoms, 5 bands): 8 s (112 irreducible k-points) and 9 s (288 irreducible k-points) on 4 vCPUs (AMD EPYC).", "Together these used 6.7 vCPU-minutes."]}}